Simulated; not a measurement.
{"formula": "CaPdP2O7", "space_group": "Imma", "property": "point defect", "of": {"defect": "Y on Ca's site"}, "method": {"name": "HSE06 supercell at one k-point, with the atoms held where r²SCAN left them after a search in PBEsol, and corrected for its size", "program": "VASP 6.6.1, with our DFT code for the band gap and the permittivities, and pydefect 0.10.1 for the correction"}, "notes": ["Charges from +1 to −1 were calculated, in a supercell of 110 atoms whose images lie 11.5 Å apart. There, at one mean-value k-point, away from Γ, VASP relaxed ten defect structures with PBEsol, and then, with r²SCAN, the best at each charge that the defect held. A relaxation stops, often at its first step in the second functional, once it is predicted to gain under 4 meV more in the first or 8 meV in the second, and that gain is counted. One that runs out of steps may have up to 50 meV left. The size correction (after Kumagai and Oba) uses a static permittivity of 6.6 to 15.7 by axis."], "caution": "Some of these results are doubtful; see the notes after them.", "values": {"stable_charges": null, "transition_levels": null}, "structure": {"cell": {"a": 5.873, "b": 12.963, "c": 7.26}, "sites": [["Ca", "4a", 0, 0, 0], ["Pd", "4c", 0.25, 0.25, 0.25], ["P", "8h", 0, 0.1398, 0.5616], ["O", "4e", 0, 0.25, 0.6632], ["O", "8h", 0, 0.0574, 0.7031], ["O", "16j", 0.2192, 0.1374, 0.4434]], "relaxed_in": "r²SCAN", "starting_structure": "a calculated one from the Materials Cloud three-dimensional crystals database, as copied in the data set Massive Atomic Diversity"}, "ground_state": {"method": "r²SCAN", "program": "our DFT code", "energy_above_hull_meV_per_atom": 0, "magnetic_order": "none"}, "notes_on_the_results": {"notes": ["VASP then ran HSE06 on two of the defect's structures and on the perfect cell, with the atoms held. Those are the states that were stable in r²SCAN or might become so, and the hybrid hasn't tested any other charge. The valence-band top is the perfect cell's highest level, moved by r²SCAN's step from its k-point to the true top, and the gap of 2.4 eV is HSE06's by our DFT code.", "Its levels in HSE06 aren't settled, since not every run finished soundly.", "Counting from the valence-band top, the study from r²SCAN's energies, in the same gap, has (+1/0) at 2.09 eV.", "These further numbers aren't settled. HSE06 has only a state at a charge of +1, and so no level.", "The remaining notes are on the crystal's structure and ground state.", "In our tests on compounds of Rh, Ir, Pd, Pt or Au with oxygen or a halogen, so narrow a gap in r²SCAN was typically 45 to 65% narrower than HSE06's, which may itself be too wide."], "on_the_method": {"known_error": "Twenty donors' levels were 0.13 eV from measured ones on average, but the eight deeper than 0.1 eV were 0.3 off and the worst 1.2."}}, "run_times": {"this_property": ["Our DFT code, r²SCAN single point (22 atoms, 32 k-points): 9 s on 4 vCPUs (AMD EPYC).", "Our DFT code, HSE06 single point with band energies (22 atoms, 75 k-points, bands at 2 k-points): 2.6 min on 16 vCPUs (AMD EPYC).", "Our DFT code, r²SCAN single point with band energies (22 atoms, 75 k-points, bands at 4 k-points): 14 s on 4 vCPUs (AMD EPYC).", "Our DFT code, r²SCAN DFPT Γ-point phonons, permittivity and Born charges with their ground state (22 atoms, 135 k-points, further k-points of its own for the field's response): 3.1 min on 16 vCPUs (AMD EPYC).", "pydefect, finite-size charge corrections, 13 runs: 2 to 4 s each on 4 vCPUs, summing to 36 s.", "Its runs, timed or not, include those on the perfect crystal, and the semilocal search for the defect's structures."]}}